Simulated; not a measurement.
{"material": "amorphous Ga₀.₇P₀.₃O₁.₈ on Si", "family": "amorphous insulators on silicon, germanium and other cubic channels", "design": {"channel": "Si", "host": "Ga", "guest": "P", "share": 0.3, "nitrogen": 0}, "what": "one cell of amorphous Ga₀.₇P₀.₃O₁.₈", "formula": "Ga28O72P12", "method": "Quenched from the melt with the learned potential PET-MAD, which also gave the vibrations, and relaxed with its cell in r²SCAN (our DFT code). The gap with vibrations is from one snapshot, so its difference from the gap at rest is noisy. A gap is at Γ. It passes over one filled level for every 20 anions, and up to as many empty ones that are spread over fewer than ten atoms. The optical permittivity is from r²SCAN in VASP.", "check_against_measurements": {"summary": "This method failed its check, against internal photoemission from one group on 12 channels and photoemission from seven groups on silicon. Between channels, a change in the insulator's conduction edge over the channel's valence edge was 0.68 eV off (root mean square), where 0.5 was allowed and predicting no change gives 0.70. A change of insulator was 0.69 eV off for electrons, against 0.64, and 0.87 for holes, against 0.92. Without silica, both were about twice as far off as predicting no change. Against internal photoemission, the conduction edges of insulators other than silica lay 0.5 eV too low on silicon, on average, and 0.5 eV too high on germanium. Barriers for holes were 0.7 eV too high on average, and Al₂O₃'s and HfO₂'s on silicon 0.9 to 2.3 eV too high. Nine of the alloy channels weren't compared, SiGe among them. The channel's gap, which the barrier for electrons subtracts, is unchecked, as are the density, the permittivity and the bonds.", "properties": {}}, "caveats": ["By our own rule, a cell is partly crystallised if its cations' strongest Bragg peak is over half a perfect crystal's. Glassy ones have 0.15 to 0.4 of it, and some lie between.", "The hybrid's gaps of these glasses can miss those of real films by about 2 eV either way. Silica's is 9.9 eV against a measured 8.9 (Afanas'ev and Stesmans, 2000)."], "quench_ps": 14.7, "partly_crystallised": false, "density_g_cm3": 3.575, "optical_permittivity_zz": 2.653, "gap_ev": {"r2scan": 3.453, "hse06": 4.668, "dielectric_dependent_pbe0": 6.763, "dielectric_dependent_pbe0_with_vibrations": 6.708}, "cations": {"Ga": {"anions_around": 4.25, "median_bond_angstrom": 1.866}, "P": {"anions_around": 4.0, "median_bond_angstrom": 1.532}}, "largest_force_left_ev_angstrom": 0.027, "structure_from_learned_potential": {"lattice_angstrom": [[11.797, 0.0, 0.0], [0.0, 11.797, 0.0], [0.0, 0.0, 11.797]], "sites_fractional": [["O", 0.7098, 0.5734, 0.1291], ["Ga", 0.4847, 0.4278, 0.7729], ["Ga", 0.1272, 0.459, 0.4787], ["Ga", 0.0983, 0.813, 0.2785], ["Ga", 0.5164, 0.1375, 0.5422], ["O", 0.2727, 0.5603, 0.02], ["O", 0.0097, 0.2252, 0.6768], ["O", 0.4294, 0.057, 0.6344], ["Ga", 0.3046, 0.1113, 0.7021], ["O", 0.5979, 0.5982, 0.3418], ["O", 0.1369, 0.9537, 0.2239], ["P", 0.3484, 0.3367, 0.5835], ["Ga", 0.75, 0.4321, 0.7884], ["O", 0.064, 0.1849, 0.4738], ["O", 0.7819, 0.4307, 0.3215], ["O", 0.5939, 0.0702, 0.8691], ["O", 0.1625, 0.0763, 0.639], ["O", 0.5278, 0.6765, 0.5876], ["O", 0.2865, 0.626, 0.7298], ["Ga", 0.276, 0.9313, 0.9202], ["P", 0.8087, 0.7347, 0.6168], ["P", 0.9369, 0.6041, 0.7807], ["Ga", 0.8248, 0.5449, 0.2332], ["Ga", 0.7333, 0.3375, 0.0046], ["O", 0.4866, 0.2788, 0.7921], ["O", 0.5419, 0.7735, 0.1395], ["P", 0.2634, 0.6353, 0.3604], ["O", 0.8414, 0.7003, 0.2648], ["O", 0.1822, 0.6014, 0.4571], ["Ga", 0.176, 0.5234, 0.7649], ["O", 0.3251, 0.8167, 0.64], ["Ga", 0.1984, 0.4173, 0.0071], ["O", 0.0604, 0.6294, 0.7957], ["O", 0.1981, 0.6942, 0.265], ["O", 0.644, 0.3751, 0.5028], ["O", 0.7663, 0.6903, 0.502], ["P", 0.7852, 0.9823, 0.2829], ["O", 0.8616, 0.6606, 0.8641], ["P", 0.0534, 0.1317, 0.5952], ["O", 0.4717, 0.5523, 0.1038], ["Ga", 0.5237, 0.7953, 0.9909], ["O", 0.8047, 0.23, 0.4757], ["Ga", 0.9429, 0.9188, 0.4897], ["Ga", 0.7477, 0.6335, 0.9815], ["O", 0.8237, 0.1029, 0.2534], ["O", 0.2735, 0.3776, 0.4785], ["O", 0.9628, 0.0399, 0.5854], ["O", 0.3492, 0.2575, 0.2439], ["Ga", 0.577, 0.6343, 0.1872], ["Ga", 0.5838, 0.6711, 0.7473], ["O", 0.1101, 0.355, 0.1149], ["O", 0.2473, 0.8069, 0.8346], ["O", 0.4261, 0.9158, 0.9763], ["O", 0.3485, 0.721, 0.4067], ["O", 0.6172, 0.5118, 0.7416], ["Ga", 0.617, 0.1988, 0.7945], ["O", 0.2799, 0.2634, 0.6627], ["O", 0.6225, 0.7046, 0.9111], ["O", 0.9771, 0.404, 0.4918], ["O", 0.6534, 0.2038, 0.6262], ["O", 0.7298, 0.2884, 0.8483], ["O", 0.4497, 0.1426, 0.0825], ["O", 0.6023, 0.3306, 0.0732], ["O", 0.5109, 0.3813, 0.2876], ["O", 0.8135, 0.9542, 0.4048], ["O", 0.9769, 0.2832, 0.2607], ["O", 0.8184, 0.7598, 0.0567], ["Ga", 0.4221, 0.78, 0.5273], ["Ga", 0.9431, 0.2722, 0.4171], ["Ga", 0.3617, 0.3802, 0.3391], ["O", 0.8956, 0.6377, 0.6557], ["O", 0.8006, 0.3596, 0.6439], ["O", 0.3205, 0.0685, 0.855], ["O", 0.5414, 0.8401, 0.4397], ["O", 0.0439, 0.8373, 0.4167], ["O", 0.7552, 0.4821, 0.9377], ["Ga", 0.618, 0.7008, 0.4582], ["P", 0.046, 0.3945, 0.2204], ["Ga", 0.5342, 0.9697, 0.3426], ["P", 0.3257, 0.7469, 0.751], ["O", 0.8636, 0.2796, 0.0531], ["O", 0.4411, 0.5161, 0.8954], ["O", 0.3622, 0.3795, 0.0436], ["O", 0.391, 0.443, 0.6446], ["O", 0.7153, 0.7473, 0.7032], ["O", 0.2192, 0.1107, 0.1161], ["O", 0.9164, 0.4714, 0.7735], ["O", 0.448, 0.7442, 0.7997], ["O", 0.0118, 0.0722, 0.0936], ["O", 0.1265, 0.4187, 0.317], ["Ga", 0.4746, 0.2942, 0.1397], ["Ga", 0.4628, 0.0732, 0.9436], ["Ga", 0.35, 0.1032, 0.2019], ["P", 0.8812, 0.7769, 0.1665], ["O", 0.9685, 0.4931, 0.1904], ["O", 0.876, 0.8415, 0.6084], ["O", 0.3283, 0.5329, 0.3115], ["O", 0.8624, 0.9053, 0.2032], ["O", 0.3943, 0.9865, 0.2846], ["O", 0.5821, 0.0939, 0.4172], ["Ga", 0.635, 0.4361, 0.3566], ["Ga", 0.9106, 0.1761, 0.1462], ["O", 0.1692, 0.4069, 0.862], ["O", 0.1519, 0.9389, 0.0101], ["Ga", 0.9778, 0.376, 0.6512], ["P", 0.1284, 0.0181, 0.112], ["P", 0.3926, 0.5075, 0.0154], ["P", 0.7263, 0.2926, 0.5578], ["O", 0.6643, 0.9553, 0.2506], ["O", 0.1157, 0.4557, 0.6389], ["O", 0.4405, 0.2754, 0.5159], ["O", 0.0087, 0.7678, 0.1548]]}, "structure_after_r2scan": {"lattice_angstrom": [[11.973, 0.475, -0.047], [0.475, 11.55, 0.033], [-0.047, 0.033, 11.694]], "sites_fractional": [["O", 0.7096, 0.5598, 0.1319], ["Ga", 0.4802, 0.4292, 0.7753], ["Ga", 0.1237, 0.4658, 0.4751], ["Ga", 0.0888, 0.8017, 0.2819], ["Ga", 0.524, 0.1345, 0.5458], ["O", 0.2685, 0.5766, 0.0199], ["O", 0.0173, 0.2232, 0.6722], ["O", 0.435, 0.0462, 0.6226], ["Ga", 0.3041, 0.0974, 0.6868], ["O", 0.6091, 0.5875, 0.3453], ["O", 0.1271, 0.9448, 0.2332], ["P", 0.3424, 0.3373, 0.5872], ["Ga", 0.7465, 0.425, 0.7842], ["O", 0.0452, 0.1864, 0.4616], ["O", 0.796, 0.4138, 0.3279], ["O", 0.5907, 0.0581, 0.8654], ["O", 0.1712, 0.0733, 0.6108], ["O", 0.5288, 0.6794, 0.5873], ["O", 0.2723, 0.6388, 0.7173], ["Ga", 0.2785, 0.9354, 0.9188], ["P", 0.8013, 0.7396, 0.6222], ["P", 0.9367, 0.602, 0.7885], ["Ga", 0.8243, 0.5386, 0.2387], ["Ga", 0.7304, 0.3392, 0.0051], ["O", 0.4918, 0.2762, 0.7913], ["O", 0.5584, 0.7816, 0.1554], ["P", 0.2712, 0.6308, 0.3656], ["O", 0.8315, 0.6972, 0.2721], ["O", 0.1902, 0.6032, 0.4618], ["Ga", 0.1835, 0.5243, 0.7594], ["O", 0.3196, 0.8288, 0.6293], ["Ga", 0.2083, 0.4283, 0.0085], ["O", 0.0574, 0.6154, 0.8139], ["O", 0.2043, 0.689, 0.2658], ["O", 0.6413, 0.3727, 0.5059], ["O", 0.7675, 0.6803, 0.5111], ["P", 0.7832, 0.9946, 0.2759], ["O", 0.8597, 0.6573, 0.8743], ["P", 0.0535, 0.1293, 0.5815], ["O", 0.4661, 0.5795, 0.1012], ["Ga", 0.5293, 0.8017, 0.0072], ["O", 0.8073, 0.2249, 0.4758], ["Ga", 0.9313, 0.9189, 0.4918], ["Ga", 0.7459, 0.6318, 0.9842], ["O", 0.8191, 0.1136, 0.2401], ["O", 0.2674, 0.3724, 0.4797], ["O", 0.9729, 0.0333, 0.5871], ["O", 0.3617, 0.2555, 0.2493], ["Ga", 0.5786, 0.6317, 0.1932], ["Ga", 0.5778, 0.6726, 0.7487], ["O", 0.1201, 0.3626, 0.1103], ["O", 0.2395, 0.8234, 0.8235], ["O", 0.4251, 0.9188, 0.9773], ["O", 0.3534, 0.7157, 0.4075], ["O", 0.6078, 0.5081, 0.7408], ["Ga", 0.6245, 0.1909, 0.8024], ["O", 0.2863, 0.257, 0.6648], ["O", 0.6168, 0.7072, 0.9151], ["O", 0.9742, 0.4169, 0.4912], ["O", 0.6593, 0.1945, 0.6281], ["O", 0.7329, 0.2791, 0.8508], ["O", 0.4364, 0.1465, 0.0716], ["O", 0.6008, 0.309, 0.06], ["O", 0.5254, 0.3706, 0.2846], ["O", 0.8085, 0.9711, 0.4009], ["O", 0.9906, 0.2851, 0.2553], ["O", 0.8097, 0.7551, 0.0641], ["Ga", 0.423, 0.7894, 0.5206], ["Ga", 0.9245, 0.2965, 0.4062], ["Ga", 0.383, 0.3665, 0.3547], ["O", 0.9073, 0.658, 0.6659], ["O", 0.7982, 0.3516, 0.6456], ["O", 0.3173, 0.0693, 0.8446], ["O", 0.5435, 0.8378, 0.4333], ["O", 0.0256, 0.8211, 0.4184], ["O", 0.747, 0.4813, 0.9311], ["Ga", 0.6216, 0.6934, 0.4621], ["P", 0.0507, 0.3975, 0.2153], ["Ga", 0.5404, 0.9704, 0.3366], ["P", 0.3173, 0.7552, 0.7404], ["O", 0.8657, 0.2979, 0.0595], ["O", 0.4381, 0.5208, 0.8988], ["O", 0.3695, 0.3948, 0.0581], ["O", 0.3747, 0.4445, 0.6522], ["O", 0.7097, 0.7428, 0.7104], ["O", 0.208, 0.1115, 0.1382], ["O", 0.9123, 0.471, 0.7668], ["O", 0.4364, 0.7414, 0.7926], ["O", 0.0136, 0.0702, 0.0894], ["O", 0.1227, 0.4291, 0.3147], ["Ga", 0.4797, 0.2889, 0.1399], ["Ga", 0.4571, 0.0765, 0.9322], ["Ga", 0.35, 0.1048, 0.198], ["P", 0.8746, 0.7706, 0.1729], ["O", 0.9637, 0.4958, 0.182], ["O", 0.8431, 0.8568, 0.6039], ["O", 0.34, 0.522, 0.3217], ["O", 0.8617, 0.9046, 0.2039], ["O", 0.4017, 0.9825, 0.2781], ["O", 0.5798, 0.0969, 0.413], ["Ga", 0.6449, 0.4217, 0.3561], ["Ga", 0.917, 0.1829, 0.1457], ["O", 0.2007, 0.4068, 0.8604], ["O", 0.1692, 0.9351, 0.0231], ["Ga", 0.9854, 0.3787, 0.6482], ["P", 0.13, 0.0143, 0.1227], ["P", 0.3903, 0.5225, 0.0194], ["P", 0.7271, 0.2844, 0.5616], ["O", 0.6656, 0.9723, 0.24], ["O", 0.1156, 0.4585, 0.6374], ["O", 0.4429, 0.2827, 0.5163], ["O", 0.0006, 0.7492, 0.1619]]}, "run_times": ["r²SCAN and HSE06 on the channel's crystal in our DFT code (8 atoms): 26 s on 16 vCPUs (Intel Xeon).", "melt, quench and vibrations of the glass with PET-MAD, 6 runs (112 atoms): 981 to 3,037 s each on 4 vCPUs (AMD EPYC, Intel Xeon).", "r²SCAN relaxation of the glass in our DFT code, 6 runs (112 atoms): 212 to 988 s each on 16 vCPUs (AMD EPYC, Intel Xeon).", "levels of the glass in our DFT code, once with HSE06 and twice with dielectric-dependent PBE0, 6 runs (112 atoms): 324 to 990 s each on 16 vCPUs (AMD EPYC, Intel Xeon).", "melt and quench of the insulator on the channel with PET-MAD, 10 runs (233 atoms): 658 to 1,664 s each on 16 vCPUs (AMD EPYC, Intel Xeon).", "r²SCAN relaxation of the stack in our DFT code, 10 runs (233 atoms): 128 to 502 s each on 16 vCPUs (AMD EPYC, Intel Xeon)."]}